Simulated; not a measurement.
{"formula": "YZrPt2", "space_group": "P2_1/m", "property": "orbital make-up of the electronic states", "method": {"name": "r²SCAN, with Löwdin's projections of the states", "program": "our DFT code", "known_error": "In our tests on 61 crystals, our DFT code and VASP agreed within 0.05 eV on a centre and 1 point on a share nine times in ten, but another choice of orbitals often changes a share by 10 to 60% of itself, and typically moves a centre by 0.1 eV, or by 0.3 for an early metal's d and 0.7 for a metal's p."}, "notes": ["Our DFT code projects the states on free atoms' orbitals, made orthogonal by Löwdin's method, and our own script averages over energy, so counts and shares are approximate.", "A shell's centre is the mean energy of the middle 80% of its filled states, over all its element's atoms, and its marks are the means around their 10% and 90% points. Its count includes its share of the bonds, so a formally empty shell has one too.", "Energies are from the Fermi level, and states are counted down to −12 eV, or −17 for Y 4d and Zr 4d. A shell may have gaps between its marks, so its centre is a mean and needn't be a level. Weight in a distant band can pull a mark far out, and the centre too.", "Densities of states are of both spins, and are converged to about 5%, except beside narrow peaks and in dips. Those at the Fermi level are averaged over about 0.1 eV, so beside a steep edge they take in its tail.", "The rest of the states lies in shells that aren't named, such as most elements' outer s, or in no orbital, as between the atoms. Most metals' empty p shells aren't projected on, so their neighbours' counts and shares take in part of that weight.", "The d shell of Y is wide enough to take in part of the neighbours' states, so its weight in the filled states and at the Fermi level can be too high.", "These states are calculated without spin–orbit coupling, which would split Pt 5d."], "structure": {"cell": {"a": 5.476, "b": 4.404, "c": 7.223, "beta": 108.73}, "sites": [["Y", "2e", 0.2253, 0.25, 0.4297], ["Zr", "2e", 0.2148, 0.25, 0.9326], ["Pt", "2e", 0.6713, 0.25, 0.2665], ["Pt", "2e", 0.6892, 0.25, 0.8209]], "relaxed_in": "r²SCAN", "starting_structure": "a calculated one from the Alexandria database"}, "values": {"filled_shells": {"Y 4d": {"electrons_per_atom": 2.0, "centre_eV": -2.51, "lower_mark_eV": -5.2, "upper_mark_eV": -0.3}, "Zr 4d": {"electrons_per_atom": 2.9, "centre_eV": -2.82, "lower_mark_eV": -5.3, "upper_mark_eV": -0.3}, "Pt 5d": {"electrons_per_atom": 8.9, "centre_eV": -3.71, "lower_mark_eV": -5.0, "upper_mark_eV": -2.4}}, "states_at_the_fermi_level_per_eV_per_atom": 0.72, "mean_states_per_eV_per_atom_in_ranges_from_the_fermi_level": {"−1.5 to 0 eV": 0.48, "−0.3 to 0 eV": 0.75, "0 to 0.3 eV": 0.62, "0 to 1.5 eV": 0.62}, "shares_at_the_fermi_level_percent": {"Zr 4d": 38, "Y 4d": 28, "Pt 5d": 10, "the rest": 25}, "states_at_the_fermi_level_per_eV_per_atom_of_its_element": {"Y 4d": 0.8, "Zr 4d": 1.08, "Pt 5d": 0.14}}, "ground_state": {"method": "r²SCAN", "program": "our DFT code", "energy_above_hull_meV_per_atom": 21, "magnetic_order": "none"}, "notes_on_the_results": {"notes": ["Within 1.5 eV of the Fermi level the density of states, per eV and atom and averaged over about 0.1 eV, is highest (0.99) at the upper end of that range. Within 1.5 eV of the Fermi level it is lowest (0.15) at the lower end of that range."]}, "run_times": {"this_property": ["Our DFT code, r²SCAN single point with density of states (8 atoms, 280 k-points, 1,950-point k-mesh for the density of states): 34 s on 16 vCPUs (AMD EPYC)."]}}